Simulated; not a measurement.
{"formula": "Li5Ni3Ti2O10", "space_group": "P-1", "property": "electric field gradients and quadrupole couplings", "method": {"name": "r²SCAN+U (U = 2.4 eV on Ni and 1.4 eV on Ti)", "program": "our DFT code", "known_error": "In our tests on 74 crystals, none a known magnet or with a U, 83 quadrupole couplings lay typically 10% from the measured ones, but small ones can be far off, and in four salts with nearly degenerate d orbitals Fe's Mössbauer splittings were mostly 1.6 to 3 times too large."}, "notes": ["The gradients are for atoms at rest. Vzz is the tensor's principal value of largest size. A coupling is the size of eQVzz/h, for the isotope's tabulated quadrupole moment Q (Stone, IAEA, INDC(NDS)-0833, 2021). A site's number counts its element's sites in the structure's order.", "The gradients are those of the magnetic state, whose order, uneven filling of the orbitals or slight distortion can give a site a gradient or an asymmetry that the structure's symmetry forbids. Where it makes a site's atoms differ, the largest is given. An NQR line leaves out the hyperfine field of that order, which would split it.", "The remaining notes are on the crystal's structure and ground state.", "In our tests on oxides of divalent Mn or Ni, the gap in r²SCAN with a U was mostly too narrow, by up to 1.8 eV.", "r²SCAN+U can choose the wrong magnetic order, or give one to a crystal that really has none."], "caution": "Some of these results are doubtful; see the notes after them.", "structure": {"cell": {"a": 5.053, "b": 5.087, "c": 7.659, "alpha": 108.74, "beta": 101.26, "gamma": 100.74}, "sites": [["Li", "1a", 0, 0, 0], ["Li", "2i", 0.092, 0.1964, 0.7049], ["Li", "2i", 0.2787, 0.5984, 0.1034], ["Ni", "1f", 0.5, 0, 0.5], ["Ni", "2i", 0.1969, 0.3936, 0.3994], ["Ti", "2i", 0.3946, 0.7828, 0.8068], ["O", "2i", 0.063, 0.6091, 0.8424], ["O", "2i", 0.1764, 0.8047, 0.5581], ["O", "2i", 0.279, 0.0127, 0.2709], ["O", "2i", 0.3637, 0.1767, 0.9583], ["O", "2i", 0.4512, 0.4166, 0.6554]], "relaxed_in": "r²SCAN+U (U = 2.4 eV on Ni and 1.4 eV on Ti)", "starting_structure": "a calculated one from the Materials Project"}, "values": {"sites": {"Li1": {"Vzz_1e21_V_per_m2": 0.171, "asymmetry": 0.19, "isotope": "7Li", "quadrupole_coupling_size_MHz": 0.165, "highest_NQR_line_MHz": 0.083}, "Li2": {"Vzz_1e21_V_per_m2": 0.085, "asymmetry": 0.32, "isotope": "7Li", "quadrupole_coupling_size_MHz": 0.082, "highest_NQR_line_MHz": 0.042}, "Li3": {"Vzz_1e21_V_per_m2": -0.049, "asymmetry": 0.46, "isotope": "7Li", "quadrupole_coupling_size_MHz": 0.048, "highest_NQR_line_MHz": 0.025}, "Ni1": {"Vzz_1e21_V_per_m2": 2.52, "asymmetry": 0.69, "isotope": "61Ni", "quadrupole_coupling_size_MHz": 9.86, "highest_NQR_line_MHz": 5.31}, "Ni2": {"Vzz_1e21_V_per_m2": 2.8, "asymmetry": 0.33, "isotope": "61Ni", "quadrupole_coupling_size_MHz": 11.0, "highest_NQR_line_MHz": 5.58}, "Ti": {"Vzz_1e21_V_per_m2": 2.15, "asymmetry": 0.78, "Vzz_axis": "at 88° to its shortest bond (to O)", "isotope": "49Ti", "quadrupole_coupling_size_MHz": 12.8, "highest_NQR_line_MHz": 2.57}, "O1": {"Vzz_1e21_V_per_m2": 3.45, "asymmetry": 0.18, "isotope": "17O", "quadrupole_coupling_size_MHz": 2.14, "highest_NQR_line_MHz": 0.637}, "O2": {"Vzz_1e21_V_per_m2": 8.39, "asymmetry": 0.29, "isotope": "17O", "quadrupole_coupling_size_MHz": 5.19, "highest_NQR_line_MHz": 1.53}, "O3": {"Vzz_1e21_V_per_m2": 6.71, "asymmetry": 0.44, "isotope": "17O", "quadrupole_coupling_size_MHz": 4.16, "highest_NQR_line_MHz": 1.2}, "O4": {"Vzz_1e21_V_per_m2": -1.38, "asymmetry": 0.72, "isotope": "17O", "quadrupole_coupling_size_MHz": 0.854, "highest_NQR_line_MHz": 0.236}, "O5": {"Vzz_1e21_V_per_m2": -1.23, "asymmetry": 0.51, "isotope": "17O", "quadrupole_coupling_size_MHz": 0.764, "highest_NQR_line_MHz": 0.219}}}, "ground_state": {"method": "r²SCAN+U", "program": "our DFT code", "energy_above_hull_meV_per_atom": 18, "magnetic_order": "ferromagnetic", "kind_of_order_is_decided_in_this_method": false}, "notes_on_the_results": {"notes": ["The gradient at Ni1 and Ni2 is less sure than the known error says. In our repeats of gradients over 0.3 × 10²¹ V/m² that passed our other checks, our DFT code's and VASP's sizes differed by over a quarter at 17 of 48 sites of Ni and 12 of 44 of Ir, against 4% of all others.", "The remaining notes are on the crystal's structure and ground state.", "The magnetic order is undecided, since the lowest states are too close to rank with confidence.", "The gap depends on the order: in r²SCAN+U and on the same k-points, another state, with opposed spins and no net moment, has a gap that is 0.17 eV wider.", "The electrons with a U may settle in several states, and this is the lowest that a search found in this cell."]}, "run_times": {"this_property": ["Our DFT code, r²SCAN+U single point with electric field gradients (20 atoms, 270 k-points, spin-polarised): 96 s on 16 vCPUs (Intel Xeon)."]}}